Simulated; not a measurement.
{"formula": "SiP2", "space_group": "Pbam", "property": "point defect", "of": {"defect": "P vacancy", "site": ["P", "4g", 0.1709, 0.2959, 0]}, "method": {"name": "r²SCAN+rVV10 supercell at one k-point, searched from several starting structures in PBEsol, corrected for its size, and set against HSE06's band edges", "program": "VASP 6.6.1, with our DFT code for the band edges and the permittivity, and pydefect 0.10.1 for the correction", "known_error": "This sort of defect wasn't checked systematically, but donors' levels deeper than 0.1 eV were 0.4 eV from measured ones on average, and anion vacancies' 0.6 eV; formation energies were 0.5 eV off for Schottky and Frenkel pairs, nearly all in halides, and a like calculation of neutral oxygen vacancies was 0.8 eV off."}, "notes": ["The remaining notes are on the crystal's structure and ground state.", "The gap in r²SCAN+rVV10 is typically 20 to 30% too narrow, by our tests."], "caution": "Some of these results are doubtful; see the notes after them.", "structure": {"cell": {"a": 9.917, "b": 14.535, "c": 3.439}, "sites": [["Si", "4g", 0.093, 0.1505, 0], ["Si", "4h", 0.1895, 0.7661, 0.5], ["P", "4g", 0.1709, 0.2959, 0], ["P", "4g", 0.2277, 0.5529, 0], ["P", "4h", 0.0422, 0.8849, 0.5], ["P", "4h", 0.1109, 0.6145, 0.5]], "relaxed_in": "r²SCAN+rVV10", "starting_structure": "a calculated one from the Materials Project"}, "values": {"host_band_gap_eV": 1.88, "stable_charges": [1, 0, -1], "further_charges_may_be_stable": true, "transition_levels": [{"charges": "+1/0", "above_valence_band_eV": 0.55, "below_conduction_band_eV": 1.33}, {"charges": "0/-1", "above_valence_band_eV": 1.12, "below_conduction_band_eV": 0.75}], "formation_energy_with_fermi_level_at_valence_band_top_eV": {"+1": 2.07, "0": 2.62, "-1": 3.74}, "formation_energy_with_fermi_level_in_mid_gap_eV": 2.62, "growth_for_these_energies": {"favours_the_defect": "most", "chemical_potentials_from_elements_at_0_K_eV": {"P": -0.1}, "in_equilibrium_with": ["solid SiP from the Materials Project"]}, "opposite_growth": {"chemical_potentials_from_elements_at_0_K_eV": {"P": 0.0}, "in_equilibrium_with": ["elemental P"], "adds_to_formation_energy_eV": 0.1}, "unpaired_electrons": {"+1": 0, "0": 1, "-1": 0}, "capture_of_a_carrier": {"charge_before": -1, "captures": "hole", "zero_phonon_line_eV": 1.12, "relaxation_energy_eV": 0.22, "mean_phonon_energy_meV": 37, "huang_rhys_factor": 5.8, "classical_barrier_to_nonradiative_capture_eV": 0.94, "emission_peak_if_radiative_eV": 0.91, "emission_width_at_300_K_eV": 0.27}}, "ground_state": {"method": "r²SCAN+rVV10", "program": "our DFT code", "energy_above_hull_meV_per_atom": 23, "magnetic_order": "none"}, "notes_on_the_results": {"notes": ["Charges from +3 to −1 were calculated, in a supercell of 72 atoms whose images lie 9.9 Å apart. There, at one mean-value k-point, away from Γ, VASP relaxed 16 defect structures with PBEsol, and then, with r²SCAN+rVV10, the best at each charge that the defect held. A relaxation stops, often at its first step in the second functional, once it is predicted to gain under 4 meV more in the first or 8 meV in the second, and that gain is counted. One that runs out of steps may have up to 50 meV left. The size correction (after Kumagai and Oba) uses a static permittivity of 7.4 to 10.9 by axis. Of two sites it is on the one that is lowest at a charge of +1, by 0.09 eV in PBEsol. Its other charges were started only there, and on another site its levels may differ. Of the four sites that P has, only three were calculated.", "Aligned by the mean electrostatic potential, HSE06's valence-band top lies 0.30 eV below r²SCAN+rVV10's, and its conduction-band bottom 0.17 eV above r²SCAN+rVV10's, whose gap is 1.41 eV with the supercell's settings. Unless it is said below, a deep level stays put while those edges move, so its depth changes by that edge's shift.", "At a charge of +1, its 3 nearest Si (at first 2.25 Å away) move by up to 0.1 Å outwards and 0.2 Å inwards. At a charge of 0, with one unpaired electron and 51% of the atoms' spin on two Si, its 3 nearest Si (at first 2.25 Å away) move by up to 0.1 Å outwards and 0.5 Å inwards, and 3 atoms have between them formed 2 Si–Si bonds of 2.63 Å. At a charge of −1, its 3 nearest Si (at first 2.25 Å away) move by up to 0.7 Å inwards, and 3 atoms have between them formed 2 Si–Si bonds of 2.45 Å.", "At a charge of −1 the defect can capture a hole from the valence-band top, which frees 1.12 eV. The atoms then move, by 1.7 amu^½ Å in mass-weighted distance, and give 0.22 eV to phonons, so the emission peaks at 0.91 eV. By the forces that set off that motion, the phonons' mean energy is 37 meV, and so the Huang–Rhys factor is 5.8. That makes the band 0.21 eV wide at half its height in the cold, and 0.27 eV at 300 K. The two states' parabolas cross 0.94 eV up, which is the classical barrier to capture without light. Any error in HSE06's gap passes into these energies. Stiff modes rule the phonons' mean energy, so the Huang–Rhys factor is a lower bound. In our tests in GaN, this method's emission peaks were 0.15 to 0.9 eV too low.", "It didn't settle on every site, so a lower one may have been missed.", "A separate search, for the crystal's doping limits, found this defect lower, with a formation energy at the valence-band top of 3.48 eV at a charge of −1, though perhaps on another site. So a stable charge or a level may be missing or wrong here.", "The remaining notes are on the crystal's structure and ground state.", "The crystal lies 23 meV per atom above another structure of this formula, a measured one (COD 8104412) in space group Pa-3, whose strongest bonds, judged by their lengths, form a three-dimensional network."]}, "run_times": {"this_property": ["Our DFT code, r²SCAN single point (24 atoms, 20 k-points): 10 s on 4 vCPUs (AMD EPYC).", "Our DFT code, r²SCAN single point (24 atoms, 84 k-points): 7 s on 16 vCPUs (AMD EPYC).", "Our DFT code, r²SCAN single point with band energies, 2 runs (24 atoms, 20 k-points): 8 s (bands at 24 k-points) and 10 s (bands at 43 k-points) on 16 vCPUs (AMD EPYC).", "Our DFT code, r²SCAN single point with band energies, 2 runs (24 atoms): 11 s (20 k-points, bands at 7 k-points) and 17 s (42 k-points, bands at 4 k-points) on 4 vCPUs.", "Our DFT code, HSE06 single point with band energies (24 atoms, 32 k-points, bands at 4 k-points): 3.3 min on 32 vCPUs (Intel Xeon).", "Our DFT code, r²SCAN DFPT Γ-point phonons, permittivity and Born charges with their ground state (24 atoms, 60 k-points, further k-points of its own for the field's response): 89 s on 16 vCPUs (AMD EPYC).", "pydefect, finite-size charge corrections, 16 runs: 2 to 4 s each on 4 vCPUs (Intel Xeon), summing to 36 s.", "Its runs, timed or not, include those on the perfect crystal, and any on an element, but not those behind its hull of competing phases."]}}